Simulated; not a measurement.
{"material": "A free film of hexagonal (P-3m1) La2O3 with (11-20) faces, 3 layers of cations thick, at its crystal's own lattice, bare", "series": ["A free film of hexagonal (P-3m1) La2O3 with (11-20) faces, at its crystal's own lattice, bare. What changes is the thickness."], "method": "Plane-wave PAW DFT in VASP 6.6.1, with static nuclei and a 600 eV cutoff, on a neutral periodic film of La6O9 with 14 Å of vacuum and a dipole correction. It was cut from the crystal's r²SCAN+rVV10 structure (indexed on a cell of 3.927, 3.927 and 6.079 Å at 90.0°, 90.0° and 120.0°), with a face of 6.079 × 6.803 Å at 90.0°. Energies are on a 2×1 k-mesh that is shifted off Γ. Levels are on a 2×2 one with Γ, which can miss a band's edge, and so are HSE06's energies, as differences from r²SCAN+rVV10's. One-shot HSE06 is HSE06's energy and levels on r²SCAN+rVV10's orbitals, without self-consistency. There is no vibrational energy, substrate or electrode. The learned potential PET-MAD, with an electrostatic term of ours, relaxed 245 arrangements of a face on 1 cut between the layers of cations, with the inside held, and then 34 whole films. With its steps, r²SCAN+rVV10 relaxed 2 structures, and this is the lowest that keeps the phase. The others ended +0.09 eV from it. No larger cell was searched, and no other phase unless the film fell into it. Every atom was free, with no symmetry. The other functionals' values are single points on that structure and on its crystal's. By our own marks, a film keeps its phase if at most a twentieth of its middle layers' bonds break, as few are new, and as vectors they lie within 0.35 Å of the crystal's on average. A bond that moves by over 1.2 Å counts as broken.", "known_errors": ["r²SCAN+rVV10's bare surface energies, as means over Wulff shapes, against 17 measured on oxides, nearly all by calorimetry on powders: 28% off on average (our mark is 25%), and 7 are too large in size; the changes between them are 79% off (mark 50%), and 37 of 49 go the right way. This missed our marks. The measurements disagree too: monoclinic ZrO2 has 3.45 J/m² by its heat of solution (Radha et al., 2009), and 1.93 by that of adsorbing water (Drazin and Castro, 2015).", "r²SCAN+rVV10's shifts of the outer atoms, against 18 from diffraction on TiO2, Al2O3, MgO and ZnO: 64% off on average (our mark is 40%), and 12 are too large in size; 16 of 18 have the right sign. This missed our marks.", "The crystals' ionisation energies in HSE06, one-shot or self-consistent, against 9 from photoemission on oxides and GaN: 7% off on average (our mark is 10%), and 3 are too large in size; the changes between them are 71% off (mark 50%), and 24 of 27 go the right way. This missed our marks.", "A search with twice the effort, from another seed, found a lower form, by over 0.02 J/m², in 0 of 40 bare films that keep their phase. The largest gain was 0.00 J/m², or 0% of their mean surface energy.", "The records give the forms so found, but a film with no such start may have missed as much.", "In PBEsol, Quantum ESPRESSO's energies for each area differ from VASP's by 1.1% on average, in 82 of our bare films.", "On average over the 28 of our bare La2O3 films that had both, one-shot HSE06 differs from self-consistent HSE06 by 0.1% in the energy for each area, +0.13 eV (+2.4%) in the ionisation energy and +0.15 eV (+3.5%) in the gap."], "thickness_at_the_crystal's_density_nm": 0.59, "r²SCAN+rVV10_phase": "Of the 14 bonds that its middle has as cut, it has broken 0, and it has made 0 new. As vectors they lie 0.28 Å from the crystal's. The coordination there is 6.5. So it keeps its phase.", "energies": {"about": "The film's energy over that of its crystal, for the area of its two faces, so it's their mean.", "surface_energy_J_per_m2": {"r²SCAN+rVV10": 1.283, "r²SCAN": 1.106, "PBEsol": 1.059, "LDA": 1.211, "one-shot HSE06": 1.023, "HSE06": 1.024, "spread_as_percent_of_the_main_value": 20}, "the_compound's_usual_phase": "hexagonal (P-3m1)", "the_film's_energy_over_that_phase's_crystal_meV_per_cation": {"r²SCAN+rVV10": 1103.7, "r²SCAN": 951.8, "PBEsol": 910.6, "LDA": 1041.7, "one-shot HSE06": 880.5, "HSE06": 880.9}}, "r²SCAN+rVV10_stress": {"about": "The film's stress beyond its crystal's, as the mean of its two faces. It's positive where a face would shrink, and x is along the cell's first axis.", "surface_stress_N_per_m": {"xx": 0.07, "yy": 1.58, "xy": 0.81}}, "levels_eV": {"the_top's_vacuum_over_the_bottom's": {"r²SCAN+rVV10": -0.01, "r²SCAN": -0.01, "PBEsol": -0.01, "LDA": -0.01, "HSE06": -0.01}, "about_the_edges": "Against the vacuum beside each face. The film's own edges are its last filled and first empty levels, wherever in the film they lie. The crystal's edges are those of the bulk, placed by the mean potential at the middle layers' cations, so they leave out surface states and confinement.", "the_film's_own_edges": {"r²SCAN+rVV10": {"top": {"ionisation_energy": 4.26, "electron_affinity": 1.09}, "bottom": {"ionisation_energy": 4.28, "electron_affinity": 1.1}, "gap": 3.17}, "one-shot HSE06": {"top": {"ionisation_energy": 4.98, "electron_affinity": 1.01}, "bottom": {"ionisation_energy": 4.99, "electron_affinity": 1.02}, "gap": 3.97}, "HSE06": {"top": {"ionisation_energy": 4.85, "electron_affinity": 1.02}, "bottom": {"ionisation_energy": 4.86, "electron_affinity": 1.04}, "gap": 3.83}}, "the_crystal's_edges": {"r²SCAN+rVV10": {"top": {"ionisation_energy": 4.46, "electron_affinity": 0.24}, "bottom": {"ionisation_energy": 4.47, "electron_affinity": 0.25}, "gap": 4.22}, "one-shot HSE06": {"top": {"ionisation_energy": 5.17, "electron_affinity": -0.24}, "bottom": {"ionisation_energy": 5.18, "electron_affinity": -0.23}, "gap": 5.41}, "HSE06": {"top": {"ionisation_energy": 5.05, "electron_affinity": -0.3}, "bottom": {"ionisation_energy": 5.06, "electron_affinity": -0.29}, "gap": 5.35}}}, "r²SCAN+rVV10_structure": {"about": "Coordinations are Hoppe's effective ones, with their weighted bond lengths. An anion's charge is Bader's, with its hydrogens'. A face's anions are those down to 1.2 Å under its outer layer of cations.", "space_group_within_0.05_A": "P-1", "its_cut_leaves_two_like_faces": true, "the_crystal": {"coordination": 6.0, "bond_A": 2.45, "bader_charge_e": 2.08, "anions": ["2 O on 4 cations at 2.38 Å, -1.36 e", "1 O on 6 cations at 2.71 Å, -1.43 e"]}, "layers_of_cations_from_the_top": {"coordination": [4.1, 6.5, 4.1], "bond_A": [2.338, 2.476, 2.338], "bader_charge_e": [2.04, 2.08, 2.04]}, "spacings_between_them_A": [1.898, 1.899], "their_changes_from_the_crystal's_percent": [-3.4, -3.3], "each_face's_anions_and_any_foreign_ones_inside": {"top": ["3 O on 3 cations at 2.39 Å, -1.37 e"], "bottom": ["3 O on 3 cations at 2.39 Å, -1.37 e"]}, "cell_A": [[6.079, 0.0, 0.0], [0.0, 6.803, 0.0], [0.0, 0.0, 18.7]], "fractional_positions": {"O": "0.8211 0.3685 0.6258; 0.3621 0.6217 0.6004; 0.9760 0.9623 0.5798; 0.3646 0.1787 0.5154; 0.9930 0.5000 0.5001; 0.6219 0.8205 0.4849; 0.0108 0.0369 0.4206; 0.6243 0.3775 0.3999; 0.1650 0.6305 0.3742", "La": "0.1832 0.3268 0.6078; 0.7372 0.6784 0.5955; 0.7549 0.1718 0.5019; 0.2316 0.8273 0.4985; 0.2493 0.3208 0.4048; 0.8031 0.6723 0.3924"}}, "run_times": ["a crystal's r²SCAN+rVV10 relaxation in VASP, with steps from PET-MAD (5 atoms): 461 s on 8 vCPUs (AMD EPYC).", "a search of the faces with the learned potential PET-MAD, 2 runs (15 atoms): 73 to 83 s each on 16 vCPUs (AMD EPYC, Intel Xeon).", "a film's r²SCAN+rVV10 relaxation in VASP, with steps from PET-MAD, 2 runs (15 atoms): 387 to 894 s each on 8 vCPUs (AMD EPYC).", "a film's single points in VASP, in r²SCAN+rVV10, r²SCAN, PBEsol and the LDA, with Bader's charges by critic2 (15 atoms): 370 s on 8 vCPUs (AMD EPYC).", "a film's one-shot HSE06 single point in VASP, after one in r²SCAN+rVV10 (15 atoms): 168 s on 16 vCPUs (Intel Xeon).", "a film's HSE06 single point in VASP, after one in r²SCAN+rVV10 (15 atoms): 984 s on 16 vCPUs (AMD EPYC).", "a crystal's single points in VASP, in r²SCAN+rVV10, r²SCAN, PBEsol and the LDA, with Bader's charges by critic2, 2 runs (5 atoms): 175 to 186 s each on 8 vCPUs (AMD EPYC).", "a crystal's one-shot HSE06 single point in VASP, after one in r²SCAN+rVV10, 2 runs (5 atoms): 112 to 155 s each on 8 vCPUs (AMD EPYC, Intel Xeon).", "a crystal's HSE06 single point in VASP, after one in r²SCAN+rVV10, 2 runs (5 atoms): 848 to 1,448 s each on 16 vCPUs (AMD EPYC)."]}